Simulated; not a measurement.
{"formula": "La3FeWO6S3", "space_group": "P6_3/m", "property": "band gap", "method": {"name": "HSE06, without phonons or spin–orbit coupling, but for the values that name the coupling", "program": "dft", "known_error": "In our tests on 44 magnetic insulators of 3d metals, HSE06 missed the measured gap, mostly an edge of absorption, by 0.7 eV on average, and was usually too wide."}, "notes": ["That is with the moments along c, and is only an estimate, since a magnet's band edges may be other states in the two methods.", "The remaining notes are on the crystal's structure and ground state.", "r²SCAN can choose the wrong magnetic order, or give one to a crystal that really has none."], "structure": {"cell": {"a": 9.465, "c": 5.545}, "sites": [["La", "6h", 0.4082, 0.089, 0.25], ["Fe", "2b", 0, 0, 0], ["W", "2c", "1/3", "2/3", 0.25], ["O", "12i", 0.1633, 0.5285, 0.0262], ["S", "6h", 0.045, 0.8171, 0.25]], "relaxed_in": "r²SCAN", "starting_structure": "a calculated one from the Open Quantum Materials Database"}, "values": {"band_gap_eV": 2.04, "gap_type": "indirect", "valence_top_at": "Γ", "conduction_bottom_at": "L", "least_direct_gap_eV": 2.08, "least_direct_gap_at": "Γ", "band_gap_with_spin_orbit_eV": 2.02}, "ground_state": {"method": "r²SCAN", "program": "dft", "energy_above_hull_meV_per_atom": 0, "band_gap_eV": 0.98, "band_gap_with_spin_orbit_eV": 0.95, "magnetic_order": "antiferromagnetic"}, "notes_on_the_results": {"notes": ["The gap with spin–orbit coupling is HSE06's, less the 0.02 eV that the coupling takes from the gap in r²SCAN on this structure."]}, "run_times": {"this_property": ["HSE06 single point with band energies (28 atoms, 36 k-points, bands at 3 k-points, spin-polarised): 2.2 min on 16 vCPUs (AMD EPYC)."]}}